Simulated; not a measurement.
{"material": "amorphous Zr₀.₇Ti₀.₃O₂ on Ge", "family": "amorphous insulators on silicon, germanium and other cubic channels", "design": {"channel": "Ge", "host": "Zr", "guest": "Ti", "share": 0.3, "nitrogen": 0}, "what": "one periodic stack of amorphous Zr₀.₇Ti₀.₃O₂ and Ge(001), with two interfaces", "formula": "Ti12Zr28Ge88O96", "method": "A stack is periodic, with two abrupt interfaces on Ge(001), and has no native oxide, interlayer, hydrogen or fixed charge. The insulator has just enough extra anions to take the electrons of the faces' cut bonds. The insulator was melted and quenched between the faces by the learned potential PET-MAD, with every mass set to 25 u, under restraints that keep the channel whole, its back bonds free of anions, the anions apart and the film unpolarised. Then r²SCAN relaxed it for up to about eight steps at one k-point, with the channel's inner planes held, and lined up the two sides by the potentials at their atoms. The insulator's edges are medians over 6 cells of the glass alone, which PET-MAD quenched and r²SCAN relaxed. They are from PBE0 with 1/ε∞ of exact exchange, in one snapshot of PET-MAD's zero-point and 300 K vibrations. The channel's edges are HSE06's at r²SCAN's lattice, with the valence edge raised as spin–orbit coupling raises r²SCAN's. The code is our DFT code, but for the channel's lattice and spin–orbit shift and the glass's ε∞, which are VASP's.", "check_against_measurements": {"summary": "This method failed its check, against internal photoemission from one group on 12 channels and photoemission from seven groups on silicon. Between channels, a change in the insulator's conduction edge over the channel's valence edge was 0.68 eV off (root mean square), where 0.5 was allowed and predicting no change gives 0.70. A change of insulator was 0.69 eV off for electrons, against 0.64, and 0.87 for holes, against 0.92. Without silica, both were about twice as far off as predicting no change. Against internal photoemission, the conduction edges of insulators other than silica lay 0.5 eV too low on silicon, on average, and 0.5 eV too high on germanium. Barriers for holes were 0.7 eV too high on average, and Al₂O₃'s and HfO₂'s on silicon 0.9 to 2.3 eV too high. Nine of the alloy channels weren't compared, SiGe among them. The channel's gap, which the barrier for electrons subtracts, is unchecked, as are the density, the permittivity and the bonds.", "properties": {}}, "caveats": ["The potential feels no long-range field, and it sets where the ions near the interface end up, and so the interface's dipole. Melting eight pairs again in r²SCAN moved their mean barriers by up to 0.7 eV, and the standard errors leave that out.", "A stack has a gap if r²SCAN gives it over 0.3 eV at its one k-point. The others are averaged in, and the mean is unsound if they are the majority.", "By our own rule, a cell is partly crystallised if its cations' strongest Bragg peak is over half a perfect crystal's. Glassy ones have 0.15 to 0.4 of it, and some lie between.", "The hybrid's gaps of these glasses can miss those of real films by about 2 eV either way. Silica's is 9.9 eV against a measured 8.9 (Afanas'ev and Stesmans, 2000)."], "this_stack": {"electron_barrier_ev": 1.968, "hole_barrier_ev": 2.389, "r2scan_gap_at_one_k_point_ev": 0.809}, "mean_of_all_stacks": {"electron_barrier_ev": 1.775, "hole_barrier_ev": 2.583, "percent_with_a_gap": 100.0}, "partly_crystallised": false, "strongest_bragg_peak_of_the_cations": 0.193, "mean_atom_of_the_channel_faces": {"bonds_to_insulator_anions": 2.0, "bonds_to_insulator_cations": 0.0, "bonds_along_the_face": 0.0, "share_with_under_four_bonds": 0.0}, "largest_force_left_ev_angstrom": 0.049, "quench_ps": 13.8, "structure_from_learned_potential": {"lattice_angstrom": [[11.361, 0.0, 0.0], [0.0, 11.361, 0.0], [0.0, 0.0, 30.572]], "sites_fractional": [["Ge", 0.9882, 0.9898, 0.4532], ["Ge", 0.1901, 0.1982, 0.4658], ["Ge", 0.98, 0.4713, 0.4727], ["Ge", 0.2704, 0.733, 0.4736], ["Ge", 0.4711, 0.9526, 0.461], ["Ge", 0.7689, 0.2574, 0.4566], ["Ge", 0.4824, 0.4655, 0.4701], ["Ge", 0.7843, 0.7898, 0.4629], ["Ge", 0.1118, 0.3645, 0.4208], ["Ge", 0.3631, 0.1164, 0.4231], ["Ge", 0.1284, 0.8555, 0.4209], ["Ge", 0.3668, 0.5956, 0.4206], ["Ge", 0.6209, 0.3726, 0.419], ["Ge", 0.871, 0.12, 0.4095], ["Ge", 0.6281, 0.868, 0.4148], ["Ge", 0.8763, 0.6192, 0.4242], ["Ge", 0.998, 0.2486, 0.3692], ["Ge", 0.2461, 0.992, 0.3732], ["Ge", 0.9969, 0.7409, 0.3737], ["Ge", 0.2387, 0.4879, 0.3727], ["Ge", 0.4934, 0.2444, 0.3748], ["Ge", 0.7423, 0.996, 0.3684], ["Ge", 0.4931, 0.7366, 0.3734], ["Ge", 0.7471, 0.5018, 0.3742], ["Ge", 0.125, 0.125, 0.3252], ["Ge", 0.375, 0.375, 0.3252], ["Ge", 0.125, 0.625, 0.3252], ["Ge", 0.375, 0.875, 0.3252], ["Ge", 0.625, 0.125, 0.3252], ["Ge", 0.875, 0.375, 0.3252], ["Ge", 0.625, 0.625, 0.3252], ["Ge", 0.875, 0.875, 0.3252], ["Ge", 0.0, 0.0, 0.2787], ["Ge", 0.25, 0.25, 0.2787], ["Ge", 0.0, 0.5, 0.2787], ["Ge", 0.25, 0.75, 0.2787], ["Ge", 0.5, 0.0, 0.2787], ["Ge", 0.75, 0.25, 0.2787], ["Ge", 0.5, 0.5, 0.2787], ["Ge", 0.75, 0.75, 0.2787], ["Ge", 0.125, 0.375, 0.2323], ["Ge", 0.375, 0.125, 0.2323], ["Ge", 0.125, 0.875, 0.2323], ["Ge", 0.375, 0.625, 0.2323], ["Ge", 0.625, 0.375, 0.2323], ["Ge", 0.875, 0.125, 0.2323], ["Ge", 0.625, 0.875, 0.2323], ["Ge", 0.875, 0.625, 0.2323], ["Ge", 0.0, 0.25, 0.1858], ["Ge", 0.25, 0.0, 0.1858], ["Ge", 0.0, 0.75, 0.1858], ["Ge", 0.25, 0.5, 0.1858], ["Ge", 0.5, 0.25, 0.1858], ["Ge", 0.75, 0.0, 0.1858], ["Ge", 0.5, 0.75, 0.1858], ["Ge", 0.75, 0.5, 0.1858], ["Ge", 0.125, 0.125, 0.1394], ["Ge", 0.375, 0.375, 0.1394], ["Ge", 0.125, 0.625, 0.1394], ["Ge", 0.375, 0.875, 0.1394], ["Ge", 0.625, 0.125, 0.1394], ["Ge", 0.875, 0.375, 0.1394], ["Ge", 0.625, 0.625, 0.1394], ["Ge", 0.875, 0.875, 0.1394], ["Ge", 0.0045, 0.0037, 0.0909], ["Ge", 0.2435, 0.2543, 0.0937], ["Ge", 0.9996, 0.5045, 0.0938], ["Ge", 0.2493, 0.7516, 0.0869], ["Ge", 0.5025, 0.0012, 0.0946], ["Ge", 0.7489, 0.2536, 0.0882], ["Ge", 0.4999, 0.5068, 0.0885], ["Ge", 0.747, 0.7527, 0.0916], ["Ge", 0.1271, 0.3882, 0.0471], ["Ge", 0.3761, 0.129, 0.0531], ["Ge", 0.1294, 0.8904, 0.0397], ["Ge", 0.3859, 0.6383, 0.0362], ["Ge", 0.6306, 0.3904, 0.0389], ["Ge", 0.8909, 0.1355, 0.0426], ["Ge", 0.6291, 0.8888, 0.0458], ["Ge", 0.8811, 0.632, 0.0474], ["Ge", 0.988, 0.2935, 0.9954], ["Ge", 0.2816, 0.0093, 0.9973], ["Ge", 0.9771, 0.7775, 0.9984], ["Ge", 0.269, 0.4826, 0.9964], ["Ge", 0.4758, 0.2641, 0.0042], ["Ge", 0.7771, 0.9934, 0.9996], ["Ge", 0.4953, 0.8009, 0.9913], ["Ge", 0.7818, 0.5083, 0.993], ["O", 0.4575, 0.5265, 0.6215], ["O", 0.9187, 0.6022, 0.6879], ["Zr", 0.2771, 0.9933, 0.8476], ["Zr", 0.4426, 0.8797, 0.6673], ["O", 0.5957, 0.0694, 0.8695], ["O", 0.7165, 0.4147, 0.5609], ["O", 0.2181, 0.2059, 0.6036], ["O", 0.0404, 0.517, 0.5216], ["Zr", 0.8138, 0.2642, 0.5552], ["O", 0.3764, 0.8748, 0.8786], ["O", 0.2593, 0.4448, 0.5764], ["O", 0.5188, 0.7993, 0.7891], ["O", 0.3875, 0.9083, 0.9764], ["O", 0.9953, 0.391, 0.7277], ["O", 0.9974, 0.2977, 0.5616], ["O", 0.3275, 0.718, 0.5311], ["O", 0.1117, 0.9299, 0.86], ["O", 0.9756, 0.8286, 0.6654], ["O", 0.8472, 0.8587, 0.9773], ["O", 0.5437, 0.052, 0.6692], ["Ti", 0.8648, 0.6175, 0.7475], ["O", 0.0159, 0.6754, 0.8562], ["Zr", 0.5531, 0.1133, 0.6089], ["O", 0.7399, 0.6931, 0.7662], ["Zr", 0.7424, 0.7639, 0.9133], ["O", 0.4862, 0.478, 0.7269], ["O", 0.3838, 0.771, 0.7157], ["O", 0.486, 0.8936, 0.5156], ["O", 0.2375, 0.6761, 0.8561], ["O", 0.2461, 0.8662, 0.7933], ["O", 0.5664, 0.2747, 0.7034], ["O", 0.1967, 0.4709, 0.9453], ["Zr", 0.9528, 0.6763, 0.6321], ["Zr", 0.5687, 0.3547, 0.769], ["O", 0.8635, 0.2434, 0.6583], ["O", 0.8714, 0.3856, 0.9752], ["O", 0.3942, 0.4538, 0.8066], ["O", 0.242, 0.1096, 0.9566], ["O", 0.0743, 0.3872, 0.6511], ["O", 0.9792, 0.7537, 0.7542], ["O", 0.7914, 0.4624, 0.7351], ["O", 0.3592, 0.8477, 0.4475], ["O", 0.7813, 0.6915, 0.6095], ["O", 0.204, 0.1296, 0.7985], ["Zr", 0.0762, 0.4431, 0.5858], ["Zr", 0.5956, 0.9645, 0.8193], ["O", 0.2147, 0.2317, 0.5208], ["O", 0.7713, 0.9387, 0.6236], ["Ti", 0.777, 0.0935, 0.7598], ["O", 0.8881, 0.3743, 0.8458], ["O", 0.0388, 0.7124, 0.952], ["Ti", 0.6683, 0.823, 0.617], ["O", 0.5186, 0.2853, 0.8301], ["O", 0.0563, 0.0658, 0.629], ["Zr", 0.6276, 0.6733, 0.8179], ["Zr", 0.8737, 0.0786, 0.6341], ["O", 0.1257, 0.6264, 0.6067], ["Ti", 0.0008, 0.3042, 0.886], ["O", 0.0035, 0.4857, 0.8997], ["O", 0.8719, 0.3562, 0.4848], ["Zr", 0.6679, 0.5355, 0.6022], ["O", 0.1461, 0.3058, 0.865], ["Ti", 0.5527, 0.7339, 0.524], ["O", 0.2823, 0.4515, 0.6893], ["O", 0.7318, 0.2566, 0.7712], ["O", 0.4241, 0.0018, 0.8046], ["O", 0.2133, 0.3759, 0.7659], ["Zr", 0.2553, 0.2653, 0.9228], ["Zr", 0.0911, 0.1248, 0.5637], ["O", 0.4802, 0.285, 0.6103], ["Zr", 0.8754, 0.4135, 0.6721], ["O", 0.1341, 0.1999, 0.7111], ["O", 0.3151, 0.1558, 0.8726], ["Ti", 0.1418, 0.3588, 0.7064], ["O", 0.067, 0.1, 0.4854], ["O", 0.7707, 0.6308, 0.8647], ["Zr", 0.1342, 0.619, 0.9107], ["Zr", 0.3533, 0.2831, 0.5624], ["O", 0.8878, 0.897, 0.4822], ["Ti", 0.9806, 0.8962, 0.7194], ["O", 0.6975, 0.4543, 0.6548], ["O", 0.5393, 0.5941, 0.4962], ["O", 0.3566, 0.2149, 0.6795], ["O", 0.3519, 0.7801, 0.6161], ["O", 0.4985, 0.6204, 0.867], ["O", 0.9114, 0.5009, 0.6108], ["Zr", 0.1138, 0.7495, 0.8052], ["O", 0.6382, 0.3494, 0.9066], ["O", 0.5711, 0.6953, 0.5791], ["Zr", 0.8825, 0.3549, 0.7791], ["O", 0.628, 0.4881, 0.8114], ["O", 0.1959, 0.6382, 0.768], ["Zr", 0.3214, 0.2833, 0.8196], ["O", 0.7339, 0.0778, 0.9544], ["O", 0.7275, 0.188, 0.505], ["O", 0.6216, 0.0544, 0.7557], ["O", 0.3275, 0.9943, 0.6319], ["O", 0.1161, 0.9847, 0.712], ["O", 0.4278, 0.3678, 0.5091], ["Zr", 0.3161, 0.5175, 0.7536], ["Ti", 0.3841, 0.8708, 0.7629], ["Zr", 0.5247, 0.4323, 0.8674], ["O", 0.4916, 0.1826, 0.9553], ["O", 0.3523, 0.3483, 0.9816], ["O", 0.601, 0.7942, 0.6672], ["O", 0.4192, 0.2349, 0.764], ["O", 0.7863, 0.0101, 0.81], ["O", 0.8603, 0.8799, 0.8894], ["Ti", 0.0863, 0.0985, 0.7617], ["O", 0.0614, 0.2686, 0.9443], ["Ti", 0.3722, 0.7189, 0.8867], ["O", 0.3636, 0.3714, 0.8859], ["Zr", 0.2113, 0.1003, 0.6613], ["O", 0.3787, 0.9932, 0.7193], ["Ti", 0.4685, 0.1427, 0.7163], ["Zr", 0.3543, 0.9293, 0.5689], ["Zr", 0.45, 0.3879, 0.6692], ["O", 0.1989, 0.9804, 0.5509], ["O", 0.0111, 0.9627, 0.7846], ["O", 0.8615, 0.0139, 0.7121], ["O", 0.9117, 0.0988, 0.5683], ["Zr", 0.6296, 0.1761, 0.9165], ["O", 0.5374, 0.9258, 0.599], ["O", 0.9485, 0.1853, 0.7728], ["O", 0.6517, 0.8192, 0.8567], ["Zr", 0.9439, 0.9902, 0.8522], ["O", 0.58, 0.7855, 0.9434], ["O", 0.7054, 0.7658, 0.5117], ["O", 0.715, 0.1676, 0.5986], ["Ti", 0.9094, 0.5491, 0.8561], ["O", 0.9445, 0.1538, 0.876], ["O", 0.9319, 0.5393, 0.7947], ["O", 0.4232, 0.107, 0.5594], ["O", 0.2999, 0.6785, 0.9357], ["Zr", 0.3127, 0.6186, 0.5944], ["O", 0.7634, 0.6096, 0.9509]]}, "structure_after_r2scan": {"lattice_angstrom": [[11.361, 0.0, 0.0], [0.0, 11.361, 0.0], [0.0, 0.0, 30.572]], "sites_fractional": [["Ge", 0.9933, 0.9945, 0.4527], ["Ge", 0.1977, 0.2011, 0.4663], ["Ge", 0.9848, 0.4679, 0.4731], ["Ge", 0.2643, 0.7445, 0.4669], ["Ge", 0.4785, 0.9518, 0.4618], ["Ge", 0.7694, 0.2594, 0.4569], ["Ge", 0.4851, 0.4718, 0.4711], ["Ge", 0.7969, 0.7904, 0.4632], ["Ge", 0.1151, 0.3628, 0.4211], ["Ge", 0.3695, 0.118, 0.4247], ["Ge", 0.1258, 0.8596, 0.4178], ["Ge", 0.3669, 0.5977, 0.4214], ["Ge", 0.6237, 0.3772, 0.4199], ["Ge", 0.872, 0.1229, 0.4101], ["Ge", 0.6338, 0.8655, 0.4166], ["Ge", 0.8836, 0.6191, 0.4249], ["Ge", 0.9992, 0.2497, 0.3688], ["Ge", 0.2501, 0.9951, 0.3731], ["Ge", 0.9966, 0.7414, 0.3721], ["Ge", 0.2405, 0.4893, 0.3722], ["Ge", 0.4959, 0.248, 0.3747], ["Ge", 0.7435, 0.9966, 0.3688], ["Ge", 0.4946, 0.7374, 0.3739], ["Ge", 0.7505, 0.5045, 0.3739], ["Ge", 0.125, 0.125, 0.3252], ["Ge", 0.375, 0.375, 0.3252], ["Ge", 0.125, 0.625, 0.3252], ["Ge", 0.375, 0.875, 0.3252], ["Ge", 0.625, 0.125, 0.3252], ["Ge", 0.875, 0.375, 0.3252], ["Ge", 0.625, 0.625, 0.3252], ["Ge", 0.875, 0.875, 0.3252], ["Ge", 0.0, 0.0, 0.2787], ["Ge", 0.25, 0.25, 0.2787], ["Ge", 0.0, 0.5, 0.2787], ["Ge", 0.25, 0.75, 0.2787], ["Ge", 0.5, 0.0, 0.2787], ["Ge", 0.75, 0.25, 0.2787], ["Ge", 0.5, 0.5, 0.2787], ["Ge", 0.75, 0.75, 0.2787], ["Ge", 0.125, 0.375, 0.2323], ["Ge", 0.375, 0.125, 0.2323], ["Ge", 0.125, 0.875, 0.2323], ["Ge", 0.375, 0.625, 0.2323], ["Ge", 0.625, 0.375, 0.2323], ["Ge", 0.875, 0.125, 0.2323], ["Ge", 0.625, 0.875, 0.2323], ["Ge", 0.875, 0.625, 0.2323], ["Ge", 0.0, 0.25, 0.1858], ["Ge", 0.25, 0.0, 0.1858], ["Ge", 0.0, 0.75, 0.1858], ["Ge", 0.25, 0.5, 0.1858], ["Ge", 0.5, 0.25, 0.1858], ["Ge", 0.75, 0.0, 0.1858], ["Ge", 0.5, 0.75, 0.1858], ["Ge", 0.75, 0.5, 0.1858], ["Ge", 0.125, 0.125, 0.1394], ["Ge", 0.375, 0.375, 0.1394], ["Ge", 0.125, 0.625, 0.1394], ["Ge", 0.375, 0.875, 0.1394], ["Ge", 0.625, 0.125, 0.1394], ["Ge", 0.875, 0.375, 0.1394], ["Ge", 0.625, 0.625, 0.1394], ["Ge", 0.875, 0.875, 0.1394], ["Ge", 0.0041, 0.0042, 0.0916], ["Ge", 0.2452, 0.2523, 0.0951], ["Ge", 0.9984, 0.5049, 0.0951], ["Ge", 0.2497, 0.7499, 0.0884], ["Ge", 0.5027, 0.0, 0.0955], ["Ge", 0.7495, 0.2526, 0.0886], ["Ge", 0.5015, 0.5044, 0.0891], ["Ge", 0.7474, 0.7517, 0.093], ["Ge", 0.1263, 0.3856, 0.0503], ["Ge", 0.3746, 0.125, 0.0538], ["Ge", 0.1279, 0.8863, 0.0418], ["Ge", 0.3869, 0.6367, 0.0381], ["Ge", 0.6301, 0.3861, 0.0383], ["Ge", 0.891, 0.1353, 0.0428], ["Ge", 0.6288, 0.8855, 0.0476], ["Ge", 0.8794, 0.6314, 0.0485], ["Ge", 0.9935, 0.2935, 0.9974], ["Ge", 0.2798, 0.0009, 0.0002], ["Ge", 0.9737, 0.7788, 0.0005], ["Ge", 0.2654, 0.4831, 0.0019], ["Ge", 0.4699, 0.2621, 0.005], ["Ge", 0.7711, 0.9948, 0.0023], ["Ge", 0.4976, 0.796, 0.9937], ["Ge", 0.7839, 0.5052, 0.9949], ["O", 0.497, 0.5117, 0.6268], ["O", 0.9283, 0.5994, 0.6901], ["Zr", 0.2854, 0.9854, 0.8477], ["Zr", 0.4413, 0.879, 0.6672], ["O", 0.6067, 0.0609, 0.8702], ["O", 0.7188, 0.4121, 0.5632], ["O", 0.2206, 0.2114, 0.6039], ["O", 0.0483, 0.5111, 0.5219], ["Zr", 0.8144, 0.2659, 0.5546], ["O", 0.382, 0.8728, 0.8821], ["O", 0.2661, 0.4561, 0.5796], ["O", 0.5258, 0.7884, 0.7902], ["O", 0.3916, 0.9055, 0.9807], ["O", 0.0078, 0.3888, 0.7304], ["O", 0.998, 0.2983, 0.5632], ["O", 0.2855, 0.7275, 0.5256], ["O", 0.1191, 0.9184, 0.8605], ["O", 0.9797, 0.8281, 0.6668], ["O", 0.844, 0.8617, 0.9801], ["O", 0.543, 0.0533, 0.669], ["Ti", 0.8748, 0.612, 0.7496], ["O", 0.0201, 0.676, 0.8581], ["Zr", 0.5589, 0.1133, 0.6091], ["O", 0.7502, 0.6872, 0.7693], ["Zr", 0.7461, 0.761, 0.915], ["O", 0.4954, 0.4721, 0.7324], ["O", 0.3847, 0.7673, 0.7149], ["O", 0.4924, 0.8858, 0.5162], ["O", 0.2435, 0.6756, 0.8596], ["O", 0.2555, 0.8608, 0.7939], ["O", 0.5722, 0.2702, 0.7066], ["O", 0.1887, 0.486, 0.9529], ["Zr", 0.9498, 0.6783, 0.6339], ["Zr", 0.5762, 0.3449, 0.7729], ["O", 0.8751, 0.238, 0.6631], ["O", 0.8776, 0.3858, 0.9779], ["O", 0.3987, 0.4476, 0.8116], ["O", 0.2363, 0.0959, 0.9586], ["O", 0.0853, 0.3879, 0.6529], ["O", 0.9887, 0.7499, 0.756], ["O", 0.8031, 0.458, 0.7379], ["O", 0.348, 0.8709, 0.451], ["O", 0.7795, 0.6905, 0.6156], ["O", 0.211, 0.1235, 0.8005], ["Zr", 0.0771, 0.44, 0.587], ["Zr", 0.6053, 0.9568, 0.8201], ["O", 0.2191, 0.2376, 0.5216], ["O", 0.7706, 0.9408, 0.6259], ["Ti", 0.7851, 0.0884, 0.7617], ["O", 0.8994, 0.3685, 0.8482], ["O", 0.0374, 0.7188, 0.9537], ["Ti", 0.6688, 0.8232, 0.6195], ["O", 0.5252, 0.2785, 0.8353], ["O", 0.0589, 0.068, 0.6285], ["Zr", 0.636, 0.6644, 0.8198], ["Zr", 0.8765, 0.0808, 0.6342], ["O", 0.1157, 0.6371, 0.6024], ["Ti", 0.0123, 0.2997, 0.888], ["O", 0.0154, 0.4848, 0.9005], ["O", 0.8741, 0.3557, 0.4859], ["Zr", 0.668, 0.5304, 0.6066], ["O", 0.1581, 0.2974, 0.8678], ["Ti", 0.5773, 0.7378, 0.5243], ["O", 0.2932, 0.4514, 0.6929], ["O", 0.7407, 0.2516, 0.7745], ["O", 0.4337, 0.9918, 0.8066], ["O", 0.2235, 0.369, 0.7682], ["Zr", 0.2681, 0.2496, 0.9252], ["Zr", 0.0928, 0.1271, 0.563], ["O", 0.4791, 0.278, 0.6129], ["Zr", 0.8882, 0.4107, 0.6742], ["O", 0.1382, 0.1975, 0.7125], ["O", 0.3259, 0.146, 0.8745], ["Ti", 0.1526, 0.3567, 0.7083], ["O", 0.0742, 0.1029, 0.4854], ["O", 0.7778, 0.6252, 0.8674], ["Zr", 0.1382, 0.6244, 0.914], ["Zr", 0.3567, 0.2888, 0.5641], ["O", 0.8954, 0.9018, 0.4828], ["Ti", 0.9883, 0.8932, 0.7211], ["O", 0.7181, 0.4482, 0.6577], ["O", 0.5364, 0.6039, 0.4971], ["O", 0.3569, 0.2125, 0.6829], ["O", 0.3522, 0.7772, 0.612], ["O", 0.5061, 0.6166, 0.8701], ["O", 0.9217, 0.5005, 0.6126], ["Zr", 0.1196, 0.7483, 0.8071], ["O", 0.6369, 0.3461, 0.9119], ["O", 0.5811, 0.6993, 0.5795], ["Zr", 0.8923, 0.3504, 0.7814], ["O", 0.6344, 0.4804, 0.8148], ["O", 0.206, 0.6337, 0.7723], ["Zr", 0.3276, 0.2783, 0.8222], ["O", 0.7126, 0.0806, 0.9596], ["O", 0.7247, 0.1904, 0.5053], ["O", 0.632, 0.0471, 0.758], ["O", 0.3241, 0.9909, 0.6327], ["O", 0.1235, 0.9825, 0.7126], ["O", 0.432, 0.376, 0.5115], ["Zr", 0.3243, 0.5128, 0.7574], ["Ti", 0.3933, 0.8619, 0.7634], ["Zr", 0.5274, 0.4299, 0.8707], ["O", 0.4684, 0.1877, 0.9532], ["O", 0.3439, 0.3477, 0.9863], ["O", 0.6006, 0.7979, 0.6697], ["O", 0.428, 0.2269, 0.7678], ["O", 0.7967, 0.0041, 0.8119], ["O", 0.8658, 0.8776, 0.8923], ["Ti", 0.0941, 0.0944, 0.7627], ["O", 0.0699, 0.2691, 0.947], ["Ti", 0.3788, 0.7165, 0.8893], ["O", 0.3696, 0.3662, 0.8913], ["Zr", 0.2107, 0.1027, 0.6609], ["O", 0.3908, 0.9867, 0.7215], ["Ti", 0.4698, 0.1416, 0.7171], ["Zr", 0.3571, 0.9354, 0.5682], ["Zr", 0.4611, 0.3906, 0.6724], ["O", 0.2004, 0.9849, 0.5515], ["O", 0.0216, 0.9577, 0.786], ["O", 0.8697, 0.0098, 0.7147], ["O", 0.9146, 0.099, 0.568], ["Zr", 0.6155, 0.1729, 0.9171], ["O", 0.5368, 0.9256, 0.6004], ["O", 0.9584, 0.1816, 0.7754], ["O", 0.6584, 0.8121, 0.8582], ["Zr", 0.9522, 0.9848, 0.8542], ["O", 0.5824, 0.7796, 0.9461], ["O", 0.7318, 0.7583, 0.5145], ["O", 0.722, 0.1711, 0.6008], ["Ti", 0.9186, 0.5463, 0.8579], ["O", 0.9599, 0.1468, 0.8788], ["O", 0.9436, 0.5343, 0.7969], ["O", 0.4259, 0.1073, 0.5598], ["O", 0.3063, 0.6815, 0.9389], ["Zr", 0.2814, 0.6388, 0.5834], ["O", 0.7692, 0.6094, 0.9536]]}, "definitions": "The barrier for holes is the channel's valence edge less the insulator's, and that for electrons is the insulator's conduction edge less the channel's. By our own rule, the glass's valence edge passes over one filled level for every 20 anions, which in oxides usually puts it 0.2 to 0.7 eV under the highest, and with nitrogen can put it further. Its conduction edge passes over up to as many empty levels that are spread over fewer than ten atoms.", "run_times": ["r²SCAN and HSE06 on the channel's crystal in our DFT code (8 atoms): 44 s on 16 vCPUs (Intel Xeon).", "melt, quench and vibrations of the glass with PET-MAD, 6 runs (99 atoms): 1,515 to 1,631 s each on 4 vCPUs (AMD EPYC).", "r²SCAN relaxation of the glass in our DFT code, 6 runs (99 atoms): 95 to 451 s each on 16 vCPUs (AMD EPYC, Intel Xeon).", "levels of the glass in our DFT code, once with HSE06 and twice with dielectric-dependent PBE0, 6 runs (99 atoms): 178 to 382 s each on 16 vCPUs (AMD EPYC, Intel Xeon).", "melt and quench of the insulator on the channel with PET-MAD, 10 runs (224 atoms): 711 to 2,291 s each on 16 vCPUs (AMD EPYC, Intel Xeon).", "r²SCAN relaxation of the stack in our DFT code, 10 runs (224 atoms): 190 to 788 s each on 16 vCPUs (AMD EPYC, Intel Xeon)."]}